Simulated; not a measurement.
{"formula": "Sr2YbReO6", "space_group": "Fm-3m", "property": "plasma frequency and Fermi velocity", "method": {"name": "r²SCAN", "program": "The DFT code and BoltzTraP2 26.3.1", "known_error": "In our tests on 28 metals, its plasma frequencies missed the measured ones by 13% in the median and were mostly too high, most of all in the magnets Fe and FeSn, at 1.7 and 2.6 times the measured."}, "notes": ["BoltzTraP2 interpolated the bands from 153 irreducible k-points. The sums over the Fermi surface are at 300 K, without spin–orbit coupling, averaged over magnetic domains. The plasma frequency is Drude's, unscreened. All electrons are taken to have one mean free path λ, which isn't calculated. Correlations that make electrons heavier are left out.", "These are the figures of the magnetic order that is given, and can change much with that order.", "The remaining notes are on the crystal's structure and ground state.", "A real form can lie above another if it is made at high pressure or temperature. DFT can also misrank two forms, as r²SCAN puts rutile above anatase, and hcp Co above bcc.", "r²SCAN binds trivalent Yb too weakly, by about 0.6 eV for each Yb atom beyond its usual error, and divalent YbCl₂ by 0.4, in our tests against measurement. It also puts Yb's filled 4f levels too high, which narrows the gap of a compound of divalent Yb or closes it.", "r²SCAN can give a metal moments that are too large, or that the real one lacks, and can choose the wrong order."], "caution": "The crystal's structure or ground state is in some doubt; see the notes after the results.", "values": {"plasma_frequency_eV": 1.59, "rms_fermi_velocity_1e5_m_per_s": 1.62, "resistivity_times_mean_free_path_1e-16_ohm_m2": 35.5, "spin_polarisation_of_current_percent": 100}, "structure": {"cell": {"a": 8.214}, "sites": [["Sr", "8c", 0.25, 0.25, 0.25], ["Yb", "4a", 0, 0, 0], ["Re", "4b", 0.5, 0.5, 0.5], ["O", "24e", 0.2645, 0, 0]], "relaxed_in": "r²SCAN", "starting_structure": "a calculated one from the Materials Project"}, "ground_state": {"method": "r²SCAN", "program": "dft", "energy_above_hull_meV_per_atom": 42, "magnetic_order": "ferrimagnetic", "kind_of_order_is_decided_in_this_method": false}, "notes_on_the_results": {"notes": ["The mean plasma frequency is 1.59 eV for the majority spin and 0.00 eV for the minority spin, which add in squares. In these sums the two spins have 0.51 and 0.00 states per eV and atom. With one relaxation time, the current's spin polarisation is 100%, in favour of the majority spin.", "The remaining notes are on the crystal's structure and ground state.", "The crystal lies 42 meV per atom above another structure of this formula, one built by analogy with a form of Sr₂CaReO₆, in space group P2_1/c.", "The magnetic order is undecided, since the lowest states are too close to rank with confidence.", "A distortion to a lower symmetry strains the crystal by up to 0.2%, which is averaged out in the structure that is given.", "With an open 4f shell on Yb, the crystal may really have a gap: in our tests r²SCAN left none in NaYbS₂, to which HSE06 gave 2.2 eV.", "The ground state leaves out spin–orbit coupling, which is strong on Re, and can change or remove the moments, and with them the order and any gap."]}, "run_times": {"this_property": ["r²SCAN single point with band energies, 3 runs (10 atoms, 9×9×9 k-mesh, spin-polarised): from 38 s (bands at 153 k-points) to 65 s (bands at 320 k-points) on 16 vCPUs (AMD EPYC), summing to 2.5 min.", "BoltzTraP2, band interpolation and Boltzmann transport, 2 runs (10 atoms, 9 bands): 4 s (153 irreducible k-points) and 5 s (59 irreducible k-points) on 4 vCPUs (Intel Xeon).", "Together these used 40 vCPU-minutes."]}}